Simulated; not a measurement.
{"formula": "FeSbO2F2", "space_group": "C2/c", "property": "orbital make-up of the electronic states", "method": {"name": "r²SCAN+U (U = 2.5 eV on Fe), with Löwdin's projections of the states", "program": "our DFT code", "known_error": "In our tests on eleven compounds of Cr to Ni, VASP's U, which acts on other orbitals than our DFT code's, gave the d states 1 to 9 points more of the valence edge, in one made the lowest empty state another band's, and moved the d states' centre up by up to 0.4 eV and the anion's p down by up to 0.6 in the five where those were compared, while another choice of orbitals often changes a share by 10 to 60% of itself."}, "notes": ["Our DFT code projects the states on free atoms' orbitals, made orthogonal by Löwdin's method, and our own script averages over energy, so counts and shares are approximate.", "A shell's centre is the mean energy of the middle 80% of its filled states, over all its element's atoms, and its marks are the means around their 10% and 90% points. Its count includes its share of the bonds, so a formally empty shell has one too.", "What a shell has below the lowest energy that is counted, as in the 2s bands of N, O and F, is left out, so its count can be short.", "Energies are from the valence-band top, and states are counted down to −12 eV, or −17 for Sb 5s. A shell may have gaps between its marks, so its centre is a mean and needn't be a level. Weight in a distant band can pull a mark far out, and the centre too.", "The U lowers the filled states of the shell that it acts on and raises the empty ones, so these figures depend on its size.", "The shares of the highest filled and the lowest empty state are means over any states that are degenerate with them. Those within 0.3 eV can differ, since a flatter band nearby can outweigh that state.", "The rest of the states lies in shells that aren't named, such as most elements' outer s, or in no orbital, as between the atoms. Most metals' empty p shells aren't projected on, so their neighbours' counts and shares take in part of that weight.", "These states are calculated without spin–orbit coupling, which would split Sb 5p.", "The remaining notes are on the crystal's structure and ground state.", "In our tests on oxides, the gap in r²SCAN with a U missed measured ones by 0.5 eV on average, and was about as often too wide as too narrow.", "r²SCAN+U can choose the wrong magnetic order, or give one to a crystal that really has none."], "structure": {"cell": {"a": 11.917, "b": 4.989, "c": 5.512, "beta": 103.85}, "sites": [["Fe", "4c", 0.25, 0.25, 0], ["Sb", "4e", 0, 0.1836, 0.25], ["O", "8f", 0.0979, 0.0886, 0.9705], ["F", "8f", 0.1975, 0.4507, 0.6809]], "relaxed_in": "r²SCAN+U (U = 2.5 eV on Fe)", "starting_structure": "a measured one from the Crystallography Open Database"}, "values": {"filled_shells": {"Fe 3d": {"electrons_per_atom": 5.6, "centre_eV": -6.88, "lower_mark_eV": -8.4, "upper_mark_eV": -3.1}, "Sb 5s": {"electrons_per_atom": 1.6, "centre_eV": -6.03, "lower_mark_eV": -9.3, "upper_mark_eV": -0.6}, "Sb 5p": {"electrons_per_atom": 1.5, "centre_eV": -3.6, "lower_mark_eV": -6.0, "upper_mark_eV": -0.6}, "O 2p": {"electrons_per_atom": 5.1, "centre_eV": -3.34, "lower_mark_eV": -7.2, "upper_mark_eV": -1.4}, "F 2p": {"electrons_per_atom": 5.7, "centre_eV": -4.8, "lower_mark_eV": -7.1, "upper_mark_eV": -3.2}}, "shares_within_0.3_eV_of_the_valence_band_top_percent": {"O 2p": 49, "Sb 5s": 22, "Sb 5p": 21, "Fe 3d": 5, "F 2p": 2, "the rest": 2}, "shares_within_0.3_eV_of_the_conduction_band_bottom_percent": {"Fe 3d": 90, "F 2p": 4, "O 2p": 3, "Sb 5p": 2, "the rest": 1}, "shares_of_the_highest_filled_state_percent": {"O 2p": 51, "Sb 5s": 23, "Sb 5p": 21, "F 2p": 2, "Fe 3d": 1, "the rest": 2}, "shares_of_the_lowest_empty_state_percent": {"Fe 3d": 93, "Sb 5p": 4, "F 2p": 2, "O 2p": 1}}, "ground_state": {"method": "r²SCAN+U", "program": "our DFT code", "energy_above_hull_meV_per_atom": 0, "magnetic_order": "antiferromagnetic"}, "run_times": {"this_property": ["Our DFT code, r²SCAN+U single point with density of states (24 atoms, 75 k-points, 605-point k-mesh for the density of states, spin-polarised): 1.8 min on 16 vCPUs (Intel Xeon)."]}}